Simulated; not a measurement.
{"formula": "CaYCuSe3", "space_group": "Cmcm", "property": "infrared spectrum", "method": {"name": "r²SCAN, from the harmonic vibrations at Γ and the Born charges", "program": "dft", "known_error": "In our tests of r²SCAN on 200 measured infrared and Raman lines of 41 crystals, half of the frequencies were within 1.6% and nine in ten within 7%, soft ones worst, but no intensity was compared with a measurement."}, "notes": ["By symmetry, the optical modes are 5Ag + 4B1g + B2g + 5B3g, seen in Raman spectra alone; 6B1u + 6B2u + 4B3u, seen in infrared spectra alone; and 2Au, seen in neither.", "Only a few kinds of bond are examined in naming a mode's motion, so it may also stretch others.", "The lines are at their harmonic, transverse frequencies. Stability away from Γ wasn't calculated. Intensities are areas, averaged over directions and for a mole of the formula as it's written. A relative one has the largest as 100, and is null where symmetry forbids the line. Brackets give the direction of the field that is absorbed. Only the main shares of the kinetic energy are given.", "The remaining notes are on the crystal's structure and ground state.", "r²SCAN puts Cu's and Ag's filled d levels too high, so such a compound's gap is typically 0.6 to 1.1 eV too narrow, and can close."], "values": {"infrared_active_lines": 16, "strongest_line_cm-1": 167, "its_intensity_km_per_mol": 596, "total_intensity_km_per_mol": 1738, "highest_polar_longitudinal_frequency_cm-1": 243, "lines": [{"frequency_cm-1": 55, "symmetry": "B1u (∥ c)", "relative_intensity": 2, "raman_active": false, "kinetic_energy": "Se 43%, Y 32%, Ca 22%"}, {"frequency_cm-1": 63, "symmetry": "Au", "relative_intensity": null, "raman_active": false, "kinetic_energy": "Se 58%, Y 42%"}, {"frequency_cm-1": 64, "symmetry": "B1g", "relative_intensity": null, "raman_active": true, "kinetic_energy": "Cu 57%, Se 35%"}, {"frequency_cm-1": 73, "symmetry": "Ag", "relative_intensity": null, "raman_active": true, "kinetic_energy": "Se 48%, Cu 45%"}, {"frequency_cm-1": 73, "symmetry": "B3g", "relative_intensity": null, "raman_active": true, "kinetic_energy": "Se 54%, Cu 27%, Ca 19%"}, {"frequency_cm-1": 77, "symmetry": "B3u (∥ a)", "relative_intensity": 0, "raman_active": false, "kinetic_energy": "Cu 55%, Se 31%"}, {"frequency_cm-1": 92, "symmetry": "B1u (∥ c)", "relative_intensity": 6, "raman_active": false, "kinetic_energy": "Se 42%, Cu 32%, Y 26%"}, {"frequency_cm-1": 97, "symmetry": "B2u (∥ b)", "relative_intensity": 4, "raman_active": false, "kinetic_energy": "Se 40%, Cu 37%, Y 18%"}, {"frequency_cm-1": 110, "symmetry": "B3g", "relative_intensity": null, "raman_active": true, "kinetic_energy": "Ca 40%, Cu 39%, Se 21%"}, {"frequency_cm-1": 110, "symmetry": "B1g", "relative_intensity": null, "raman_active": true, "kinetic_energy": "Se 44%, Ca 37%, Cu 19%"}, {"frequency_cm-1": 125, "symmetry": "B1u (∥ c)", "relative_intensity": 30, "raman_active": false, "kinetic_energy": "Ca 67%, Se 26%"}, {"frequency_cm-1": 130, "symmetry": "B3u (∥ a)", "relative_intensity": 0, "raman_active": false, "kinetic_energy": "Ca 56%, Y 28%"}, {"frequency_cm-1": 132, "symmetry": "B2g", "relative_intensity": null, "raman_active": true, "kinetic_energy": "Se 100%"}, {"frequency_cm-1": 134, "symmetry": "Ag", "relative_intensity": null, "raman_active": true, "kinetic_energy": "Ca 56%, Se 35%"}, {"frequency_cm-1": 140, "symmetry": "B2u (∥ b)", "relative_intensity": 12, "raman_active": false, "kinetic_energy": "Y 43%, Se 38%"}, {"frequency_cm-1": 149, "symmetry": "B3g", "relative_intensity": null, "raman_active": true, "kinetic_energy": "Se 92%"}, {"frequency_cm-1": 150, "symmetry": "B1g", "relative_intensity": null, "raman_active": true, "kinetic_energy": "Se 72%, Cu 15%", "motion": "stretches Cu–Se"}, {"frequency_cm-1": 151, "symmetry": "B2u (∥ b)", "relative_intensity": 25, "raman_active": false, "kinetic_energy": "Ca 39%, Se 26%, Y 22%"}, {"frequency_cm-1": 152, "symmetry": "Au", "relative_intensity": null, "raman_active": false, "kinetic_energy": "Y 58%, Se 42%"}, {"frequency_cm-1": 156, "symmetry": "B1u (∥ c)", "relative_intensity": 55, "raman_active": false, "kinetic_energy": "Se 40%, Y 38%, Cu 22%"}, {"frequency_cm-1": 156, "symmetry": "B3u (∥ a)", "relative_intensity": 7, "raman_active": false, "kinetic_energy": "Se 68%, Cu 16%, Y 16%", "motion": "stretches Cu–Se"}, {"frequency_cm-1": 163, "symmetry": "B1g", "relative_intensity": null, "raman_active": true, "kinetic_energy": "Se 49%, Ca 42%", "motion": "stretches Cu–Se"}, {"frequency_cm-1": 167, "symmetry": "B3u (∥ a)", "relative_intensity": 100, "raman_active": false, "kinetic_energy": "Se 41%, Ca 34%, Y 21%"}, {"frequency_cm-1": 171, "symmetry": "Ag", "relative_intensity": null, "raman_active": true, "kinetic_energy": "Se 58%, Ca 29%"}, {"frequency_cm-1": 173, "symmetry": "B1u (∥ c)", "relative_intensity": 1, "raman_active": false, "kinetic_energy": "Se 58%, Y 25%, Cu 17%"}, {"frequency_cm-1": 173, "symmetry": "B2u (∥ b)", "relative_intensity": 35, "raman_active": false, "kinetic_energy": "Se 72%, Ca 18%"}, {"frequency_cm-1": 176, "symmetry": "Ag", "relative_intensity": null, "raman_active": true, "kinetic_energy": "Se 86%"}, {"frequency_cm-1": 184, "symmetry": "B3g", "relative_intensity": null, "raman_active": true, "kinetic_energy": "Se 80%, Ca 17%"}, {"frequency_cm-1": 191, "symmetry": "Ag", "relative_intensity": null, "raman_active": true, "kinetic_energy": "Se 73%, Cu 22%", "motion": "stretches Cu–Se"}, {"frequency_cm-1": 192, "symmetry": "B3g", "relative_intensity": null, "raman_active": true, "kinetic_energy": "Se 53%, Cu 31%, Ca 16%", "motion": "stretches Cu–Se"}, {"frequency_cm-1": 200, "symmetry": "B1u (∥ c)", "relative_intensity": 5, "raman_active": false, "kinetic_energy": "Y 51%, Se 36%"}, {"frequency_cm-1": 203, "symmetry": "B2u (∥ b)", "relative_intensity": 0, "raman_active": false, "kinetic_energy": "Se 37%, Cu 27%, Y 26%", "motion": "stretches Cu–Se"}, {"frequency_cm-1": 218, "symmetry": "B2u (∥ b)", "relative_intensity": 9, "raman_active": false, "kinetic_energy": "Y 62%, Se 32%"}]}, "structure": {"cell": {"a": 3.994, "b": 13.166, "c": 10.63}, "sites": [["Ca", "4c", 0, 0.2432, 0.25], ["Y", "4a", 0, 0, 0], ["Cu", "4c", 0, 0.5245, 0.25], ["Se", "4c", 0, 0.9126, 0.25], ["Se", "8f", 0, 0.3579, 0.5735]], "relaxed_in": "r²SCAN", "starting_structure": "a calculated one, made by putting other elements into a structure from the Materials Project or the Crystallography Open Database and relaxing it with the learned potential PET-OMat"}, "ground_state": {"method": "r²SCAN", "program": "dft", "energy_above_hull_meV_per_atom": 0, "magnetic_order": "none"}, "notes_on_the_results": {"notes": ["The Born charges, as means over directions and each element's atoms, are 2.87 for Ca, 3.73 for Y, 0.40 for Cu and −2.34 for Se. A line's dipole needn't follow from the mean Born charges, since their principal values run from 2.36 to 4.53 for Y and from −2.88 to −1.70 for Se."]}, "run_times": {"this_property": ["r²SCAN DFPT Γ-point phonons, permittivity and Born charges with their ground state (12 atoms, 81 k-points, 192-point k-mesh for the density and further k-points of its own for the field's response): 1.7 min on 16 vCPUs (AMD EPYC)."]}}